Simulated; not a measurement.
{"film": "Ir", "face": "Ir(211)", "precursor": "Ir(hfac)(CO)2", "co_reactants": ["O2"], "abbreviations": {"Hhfac": "hexafluoroacetylacetone (enol), C5H2O2F6", "hfac": "hexafluoroacetylacetonate, C5HO2F6"}, "about": "A calculated cycle of thermal atomic layer deposition (ALD), in growth on one face of the film itself, so it says nothing of nucleation on another material. Its values are calculated, and use a measurement only where they say so. The precursor and the process may never have been tried, and volatility wasn't calculated. * marks an adsorbed species, (g) a gas and (s) a solid. Formulas show which atoms are joined, and no multiple bonds.", "caveat": "In rev-vdW-DF2's tests of this slab with Cl, CO and an adatom, a finer k-mesh than the energies' moved an energy of adsorption by up to 0.008 eV (0.4%), a wider cell (where the site was the same) by 0.009 eV (0.5%), and more held layers by 0.02 eV (1.2%), where the percentages are of those energies' mean size.", "series": ["Thermal ALD on Ir(211) with O2, in which the metal's precursor changes", "Thermal ALD on Ir(211) from Ir(hfac)(CO)2, in which the co-reactant changes", "Thermal ALD from Ir(hfac)(CO)2 and O2, in which the film or its face changes"], "conditions": "Ir(hfac)(CO)2 at 10 Pa for 2 s, then O2 at 100 Pa for 10 s, each followed by 5 s in vacuum.", "method": {"slab": "The slab was cut from the crystal at rev-vdW-DF2's lattice (a = 3.859 Å), and is 8.5 Å thick, with its lowest 50% of atoms held. It has (111) terraces three atoms wide, between (100) steps.", "dft": "Plane-wave PAW DFT in our DFT code. Each adsorbed fragment and each step was calculated alone on a slab about 11 to 14 Å wide. Learned potentials proposed poses and paths, and rev-vdW-DF2 gave the structures and the adsorbates' harmonic vibrations. r²SCAN+rVV10, optB88-vdW and RPBE are single points on those. optB88-vdW is close kin to rev-vdW-DF2, so their agreement shows little. RPBE has no dispersion, and can leave a molecule unbound on those structures, which acts as a false barrier to its landing, so its kinetics means little for bulky precursors.", "network": "The steps were listed by rule: the loss of each ligand, the scissions of small fragments, chosen transfers of H and of ligands, and the ways to volatile products. A step outside that list may be faster. A metal complex or silane that any of our cycles doses is taken only in the pose in which it lands, even where a step makes it on the face. Some have a form that is lower by 0.2 to about 2 eV, so such a step can be far too slow. A larger ligand breaks down only by the one or two routes that a rough search with the learned potential PET-MAD found easiest, and takes H in one order. That choice matters: for one Ru precursor, adding other cycles' carbon fragments cut the growth 7 to 600 times, and the precursor's own deposition thousands of times.", "rates": "Harmonic transition-state theory, on the adsorbates' own modes less a saddle's lowest, with those under 50 cm⁻¹ raised to that, and ideal gases with their full entropy. There's no tunnelling, and equivalent paths count once. Diffusion and a molecule's landing in its adsorbed state are assumed to have no barrier. An atom joins or leaves a solid, with no barrier, as a bare adatom. On a flat face a lone one usually lies well above the solid, so the last ligand may leave more easily at a real step or island. A metal atom can also do so with one of the face's O, as at a kink, and in a further run with one halogen. Either can give etching, which may or may not be real. Where DFT's layers of a compound film's own elements, or of Al or Zn, gather into islands, atoms also pass straight between those and the solids, which can speed etching as well as growth, though a step's values are a lone adatom's. Other atoms first have to leave theirs.", "simulation": "Our own mean-field rate equations, with 15 sites a nm² and nothing fitted to measurements, ran from the clean face for up to 100 cycles. Residues can go on building up for thousands, so even a growth that isn't marked as still changing may later fall, or stop. By-products never return, one with a metal, Si or B but no C or H leaves no faster than its vapour pressure in that functional allows (where it isn't also a reactant, and the calculated solids and 100 Pa of O2 can make it up; RPBE's is often many powers of ten above the others', and can give false etching), and the face keeps its structure. In a cycle, residues stay on top and block the face, and a solid that their chemical potentials favour is only noted. The precursor was also run by itself, on the steps that all its cycles on this face share, and once more with its metal's carbides, nitrides, oxides and phosphides free to grow and one atomic layer of the film within reach. Any carbon of its own can also become graphite, with no barrier, in a third such run, and in no other. In those three its own O, and its N except on a nitride, are crowded as its other fragments are. No other solid has a surface of its own, so the model can miss the growth of an oxide that ends a real window. The cycles ended sooner only where they repeated exactly, or were very slow to integrate. Any others are marked as still changing if their deposit varied by over 5% plus 0.005 atoms a nm² in the last 30, unless they swing. A swing's mean can depend on the time steps. Bare foreign adatoms that are under 1e-20 a site name no solid, unless the face also holds islands of them, or bare carbon chains.", "crowding": "A fragment's binding weakens as in DFT's layers of it, or of one with the same two or more atoms other than H, and steeply beyond the densest, which a small cell can make too sharp for a large ligand. Any other, and NH3, is raised by the layer's spreading pressure times its van der Waals footprint, and if it's volatile by at most its binding. Any attraction in DFT's layers is left out, unless single atoms gather into islands. A gas with a calculated vapour pressure counts as volatile above 1e-4 Pa, a sharp switch that can itself start or stop the growth. Only this cycle's own layers lend their curves, so another cycle on this face may crowd the same fragment differently. A molecule that may lie on top of the layer takes almost no room, so one that evaporates slowly can pile up past a layer. A metal complex's saddle is raised as its reactants are, and any other by the mean of its two sides. There are no hydrogen bonds between unlike species, so NH3 and H2O are hindered too much. In 5678 of our rev-vdW-DF2 calculations of a fragment or a saddle in a layer of another, made after this rule was chosen, the mean rise was 0.52 eV, and 0.80 eV by this rule, whose mean error was 0.50 eV (77% of the rises' mean size). 40% of those layers were of O, CO, Cl or F, and 75% on pure metals. A full layer can jam, since a step's products need their whole size in it, which can give a false lack of growth. Growth can be very sensitive to those sizes: making one residue 7% smaller cut one cycle's a hundredfold, and giving fragments that differ only in H their own sizes, in place of one, moved some onsets by over 200 K, in several functionals alike. The model also assumes that H crowds only H, that bare metal atoms crowd only each other, that a co-reactant's own O, N, halogen, Si, B, Al or Zn species crowd only each other (but for O beside a halide or oxide precursor), and that all the rest crowd each other. In DFT's layers those groups do crowd each other. The assumption stands in for a real layer's defects and for reactions on top of it, so the groups' amounts can add up to more than a real face holds. One further run has a single group. Where a layer was calculated in two cells, and its lone fragment binds more strongly in the wider one than in the narrower, that gain is left out, as is any smaller repulsion."}, "checks_against_measurements": ["This model missed our pass mark against published processes (70% of each outcome right, and temperatures within 50 K, better than guessing their median and 75% in order). So did an earlier version, whose cases guided its changes. It ran at its own doses, on flat faces, and is fitted to no case, but wasn't built blind to any. Growth counted, self-limited or not, at any temperature that the paper tried, unless one foreign solid stayed favoured. The figures are rev-vdW-DF2's. Its new cases are too few for a pass. Of 6 processes that grew the metal, it grew it in 3, but all of those are just old cases with one more dose. In 6 that grew an oxide or a nitride, it grew no metal, but nothing else either. For 7 precursors, its temperatures of decomposition were a mean 219 K from the published ones (42% of the absolute temperature; +162 K with its sign), or 120 K (23%; +40 K) if their carbon can become graphite, against 85 K for guessing their median. Many of the published ones are only upper bounds, and one is disputed. On the old cases, which are no test of the changes, it grew the metal in 19 of the 24 that did (RPBE in 4, and rev-vdW-DF2 in 2 if every adsorbate crowds every other), and wrongly in 3 of the 11 that didn't. It was off by 78 K (16%; +58 K) in 18 lowest reported temperatures of growth, against 47 K for guessing, and by 267 K (50%; +255 K) in 8 of decomposition, or 126 K (24%; +37 K) with graphite, against 86 K. Temperatures outside 50 to 650 °C count as those ends, and without graphite 9 of the 15 precursors didn't decompose below 650 °C. Most of the processes that grew the metal burn the ligands of Ru, Rh or Ir, and none confirms the model's growth from a chloride, or of a silicide or an aluminide.", "Against the tabulated enthalpies of 26 whole reactions of 12 precursors (halides, carbonyls and RuO₄), for each molecule of precursor, the mean absolute error was 1.57 eV (47% of the mean size) in rev-vdW-DF2, 1.59 (47%) in r²SCAN+rVV10, 1.94 (57%) in optB88-vdW and 1.76 (52%) in RPBE. Every one was too far uphill in every method, so the methods' spread doesn't show this error. VASP repeated three of them in all but RPBE, and was a further 0.05 to 0.36 eV uphill (2% to 13% of the error). In rev-vdW-DF2, 93 differences between them of over 0.3 eV (5.1 on average) were 15% off, and 95% had the right sign. So rev-vdW-DF2 missed our pass mark (0.5 eV and 15%). For 3 that burn two precursors' ligands, the mean absolute error was 5.53 eV (8.9% of the mean size) in rev-vdW-DF2, 4.46 (7.1%) in r²SCAN+rVV10, 5.67 (9.1%) in optB88-vdW and 4.88 (7.8%) in RPBE. So rev-vdW-DF2 missed our pass mark (the same).", "Against 15 barriers of small molecules on Ru, Rh, Ir and NiAl, derived from measurements (three are those of functionals that match molecular beams, one of them RPBE), the mean absolute error was 0.41 eV (46% of the mean size) in rev-vdW-DF2, 0.50 (55%) in r²SCAN+rVV10, 0.35 (39%) in optB88-vdW and 0.16 (18%) in RPBE. On average rev-vdW-DF2 put the 7 from the gas 0.56 eV (77%) too low, the 5 splittings on the surface 0.29 eV (31%) too low and the 3 recombinations 0.28 eV (22%) too high. In rev-vdW-DF2, 29 differences between them of over 0.2 eV (0.87 on average) were 58% off, and 86% had the right sign. So rev-vdW-DF2 missed our pass mark (0.2 eV and 25%, with differences under 50% off and 85% right in sign). RPBE met it. Trends between faces are barely tested. No measured case had a halogen, a precursor or a large ligand, or was on Mo or a silicide.", "Against 9 binding energies of H, O and small molecules on Ru, Rh and Ir, derived from measurements, the mean absolute error was 0.33 eV (29% of the mean size) in rev-vdW-DF2, 0.49 (43%) in r²SCAN+rVV10, 0.33 (29%) in optB88-vdW and 0.29 (25%) in RPBE. In rev-vdW-DF2, all of them were too strong. RPBE's error is mostly that of NH₃ and two alkanes, which it binds too weakly or not at all. In rev-vdW-DF2, 7 differences between them of over 0.2 eV (0.61 on average) were 25% off, and 100% had the right sign. So rev-vdW-DF2 missed our pass mark (0.2 eV and 25%, with differences under 50% off and 85% right in sign). Trends between faces are barely tested. No measured case had a halogen, a precursor or a large ligand, or was on Mo or a compound."], "this_network": {"fragments": 73, "steps": {"with a saddle": 125, "with no saddle on their lowest proposed path": 2, "with an estimated top": 3, "dropped, since a fragment of theirs falls apart by itself": 1}, "layers": 12}, "how_steps_are_given": "Each functional's list is the reaction energy and the barrier (electronic, in eV), and log10 of the rate constant per second at 200, 300 and 400 °C. All are for the bare face, and count from reactants that lie apart, so crowding changes them. A rate is the constant times each reactant's coverage, and a landing's is for one site at its dose's pressure. The bonds and the prefactor are rev-vdW-DF2's, and the prefactor goes with the electronic barrier at 300 °C. The lists of fastest steps rank only scissions, chosen transfers and desorption, and not additions or most other reverse steps, which may be faster.", "cycle": {"simulation": "rev-vdW-DF2's at 375 °C", "outcome": "self-limited growth", "its last cycle's balance for each Ir atom, to two figures, without traces but with side reactions, which an endless supply of gas can make huge": "1.4 Ir(hfac)(CO)2(g) + 3 O2(g) → Ir(s) + 0.41 IrO3(g) + 0.57 CF3CHO(g) + 0.23 CF4(g) + 2.5 CF2O(g) + 1.3 CO2(g) + 4.7 CO(g) + 0.84 HF(g)", "doubt": "For its gases to leave at 375 °C, the model's crowding has to weaken their binding: IrO3's by at least 2.0 eV. On a real face they may stay, or react in another way.", "route": "One closed route along that cycle's net flows, for one unit of Ir. Others run beside it, so its net reaction needn't be the balance.", "net": {"reaction": "Ir(hfac)(CO)2(g) + O2(g) → Ir(s) + CF3CHO(g) + 3/2 CF2O(g) + 7/2 CO(g)", "electronic energy, and free energy at 200, 300 and 400 °C with each gas at 1 bar, in eV": {"rev-vdW-DF2": [-0.45, -3.93, -4.59, -5.25], "r²SCAN+rVV10": [-0.07, -3.55, -4.21, -4.87], "optB88-vdW": [-0.47, -3.96, -4.62, -5.27], "RPBE": [-0.98, -4.47, -5.13, -5.78]}, "agreement": "The functionals agree on the sign at 300 °C, where they differ by up to 0.92 eV, or 20% of its mean size.", "by_other_methods": {"about": "Enthalpy at 298 K, partly from measurement. The gases and the solid's free atoms are in each method, in Gaussians, with rev-vdW-DF2's vibrations. The atoms condense by their elements' measured enthalpies of sublimation (CRC Handbook, 2000), and a compound forms from its elements in rev-vdW-DF2. It has no spin–orbit coupling, whose lowering of a heavy atom would put deposition further downhill. No rate or simulation uses it. Against the tabulated enthalpies of 12 reductions of gaseous halides and oxides by H₂, the mean absolute error was 0.46 eV (20% of the mean size) in ωB97M-V, 0.55 (23%) in ωB97M(2) and 0.35 (15%) in CCSD(T). So ωB97M-V missed our pass mark (0.5 eV and 15%). On the 26 reactions by which the slabs' methods were checked, the mean absolute error was 0.72 eV (21% of the mean size) in ωB97M-V, 0.85 (25%) in ωB97M(2) and 0.32 (9.4%) in CCSD(T). On the 3 that burn ligands, the mean absolute error was 1.68 eV (2.7% of the mean size) in ωB97M-V, 1.68 (2.7%) in ωB97M(2) and 0.32 (2.1%) in CCSD(T) (on the 1 that gave a value). No scored case had Rh or Ir.", "enthalpy_at_25_°C_eV": {"CCSD(T)": -1.83, "ωB97M-V": -1.99, "ωB97M(2)": -1.27}}}, "doses": [{"dose": "Ir(hfac)(CO)2", "sum": "Ir(hfac)(CO)2(g) + IrO2* → 2 Ir(s) + CF3CHO(g) + 3/2 CF2O(g) + 7/2 CO(g)", "steps": [{"step": "Ir(hfac)(CO)2(g) → Ir(hfac)(CO)2*", "rev-vdW-DF2": [-4.2, 0.0, 3.6, 3.5, 3.5], "r²SCAN+rVV10": [-5.01, 0.0, 3.6, 3.5, 3.5], "optB88-vdW": [-4.12, 0.0, 3.6, 3.5, 3.5], "RPBE": [-1.64, 0.0, 3.6, 3.5, 3.5]}, {"step": "Ir(hfac)(CO)2* → Ir(CO)2* + hfac*", "rev-vdW-DF2": [-0.79, 0.31, 9.7, 10.3, 10.8], "r²SCAN+rVV10": [-0.79, 0.34, 9.4, 10.0, 10.5], "optB88-vdW": [-0.74, 0.26, 10.2, 10.8, 11.1], "RPBE": [-1.18, 0.08, 12.2, 12.4, 12.5], "bonds_at_the_saddle": "Ir–O 3.08 Å", "log10_prefactor": 13.0}, {"step": "hfac* → CHC(CF3)O* + CF3CO*", "rev-vdW-DF2": [-0.48, 0.61, 7.0, 8.1, 8.9], "r²SCAN+rVV10": [-0.49, 0.65, 6.6, 7.7, 8.6], "optB88-vdW": [-0.47, 0.59, 7.2, 8.3, 9.0], "RPBE": [-0.75, 0.59, 7.1, 8.2, 9.0], "bonds_at_the_saddle": "C–C 2.08 Å", "log10_prefactor": 13.4}, {"step": "CHC(CF3)O* → CF3CO* + CH*", "rev-vdW-DF2": [-0.52, 0.89, 4.3, 5.9, 7.0], "r²SCAN+rVV10": [-0.63, 0.89, 4.3, 5.8, 6.9], "optB88-vdW": [-0.47, 0.96, 3.5, 5.2, 6.4], "RPBE": [-0.51, 1.02, 2.9, 4.7, 5.9], "bonds_at_the_saddle": "C–C 1.81 Å", "log10_prefactor": 13.7}, {"step": "CF3CO* → CF2CO* + F*", "rev-vdW-DF2": [-0.2, 1.14, 1.5, 3.5, 5.0], "r²SCAN+rVV10": [-0.41, 1.23, 0.5, 2.8, 4.3], "optB88-vdW": [-0.12, 1.12, 1.7, 3.7, 5.2], "RPBE": [0.47, 1.28, 0.0, 2.3, 3.9], "bonds_at_the_saddle": "C–F 2.07 Å", "log10_prefactor": 13.6}, {"step": "CF2CO* → CF2* + CO*", "rev-vdW-DF2": [-1.67, 0.18, 13.0, 13.1, 13.1], "r²SCAN+rVV10": [-1.66, 0.35, 11.3, 11.9, 12.4], "optB88-vdW": [-1.76, 0.07, 13.0, 13.1, 13.1], "RPBE": [-2.33, 0.0, 13.0, 13.1, 13.1], "bonds_at_the_saddle": "C–C 1.80 Å", "log10_prefactor": 14.6}, {"step": "Ir(CO)2* → Ir(CO)* + CO*", "rev-vdW-DF2": [-0.34, 0.08, 12.1, 12.2, 12.3], "r²SCAN+rVV10": [-0.41, 0.05, 12.3, 12.4, 12.5], "optB88-vdW": [-0.35, 0.06, 12.2, 12.3, 12.4], "RPBE": [-0.48, 0.05, 12.4, 12.5, 12.5], "bonds_at_the_saddle": "Ir–C 2.37 Å", "log10_prefactor": 12.9}, {"step": "IrO2* → IrO* + O*", "rev-vdW-DF2": [-0.89, 0.36, 9.4, 10.1, 10.6], "r²SCAN+rVV10": [-0.86, 0.49, 8.0, 9.0, 9.6], "optB88-vdW": [-0.9, 0.35, 9.5, 10.2, 10.6], "RPBE": [-1.19, 0.12, 12.0, 12.2, 12.4], "bonds_at_the_saddle": "Ir–O 2.44 Å", "log10_prefactor": 13.3}, {"step": "Ir(CO)* → Ir* + CO*", "rev-vdW-DF2": [-0.03, 0.45, 8.0, 8.8, 9.3], "r²SCAN+rVV10": [-0.07, 0.46, 7.9, 8.7, 9.3], "optB88-vdW": [-0.03, 0.46, 7.8, 8.6, 9.2], "RPBE": [-0.01, 0.52, 7.1, 8.1, 8.8], "bonds_at_the_saddle": "Ir–C 2.41 Å", "log10_prefactor": 12.7}, {"step": "IrO* → Ir(s) + O*, as at a kink, with no saddle by assumption", "reaction_energy_eV": {"rev-vdW-DF2": -0.42, "r²SCAN+rVV10": -0.43, "optB88-vdW": -0.41, "RPBE": -0.21}}, {"step": "CH* → C* + H*", "rev-vdW-DF2": [0.05, 0.94, 4.4, 6.0, 7.1], "r²SCAN+rVV10": [-0.08, 0.89, 4.9, 6.4, 7.4], "optB88-vdW": [0.09, 0.99, 3.9, 5.5, 6.7], "RPBE": [0.12, 0.99, 3.9, 5.5, 6.7], "bonds_at_the_saddle": "C–H 1.51 Å", "log10_prefactor": 14.2}, {"step": "CF3CO* + H* → CF3CHO*", "rev-vdW-DF2": [0.56, 0.82, 4.2, 5.7, 6.8], "r²SCAN+rVV10": [0.65, 0.85, 3.8, 5.4, 6.5], "optB88-vdW": [0.49, 0.82, 4.1, 5.6, 6.7], "RPBE": [0.64, 0.9, 3.2, 4.9, 6.1], "bonds_at_the_saddle": "C–H 1.44 Å", "log10_prefactor": 12.9}, {"step": "CF3CHO* → CF3CHO(g)", "rev-vdW-DF2": [1.89, 1.89, -1.5, 1.9, 4.2], "r²SCAN+rVV10": [2.22, 2.22, -5.0, -1.0, 1.7], "optB88-vdW": [1.92, 1.92, -1.7, 1.7, 4.0], "RPBE": [1.03, 1.03, 7.7, 9.5, 10.7], "log10_prefactor": 18.5}, {"step": "C* + F* → CF*", "times": "1/2", "rev-vdW-DF2": [0.16, 1.2, 0.4, 2.6, 4.1], "r²SCAN+rVV10": [0.34, 1.38, -1.5, 1.0, 2.8], "optB88-vdW": [0.21, 1.28, -0.4, 1.9, 3.6], "RPBE": [0.08, 1.3, -0.7, 1.7, 3.4], "bonds_at_the_saddle": "C–F 1.88 Å", "log10_prefactor": 13.1}, {"step": "CF* + F* → CF2*", "times": "1/2", "rev-vdW-DF2": [0.61, 1.28, -0.9, 1.5, 3.2], "r²SCAN+rVV10": [0.72, 1.4, -2.2, 0.4, 2.2], "optB88-vdW": [0.59, 1.25, -0.6, 1.7, 3.3], "RPBE": [0.51, 1.27, -0.8, 1.6, 3.2], "bonds_at_the_saddle": "C–F 1.78 Å", "log10_prefactor": 12.7}, {"step": "CF2* + O* → CF2O*", "times": "3/2", "rev-vdW-DF2": [0.56, 1.36, -2.1, 0.4, 2.2], "r²SCAN+rVV10": [0.6, 1.41, -2.7, -0.1, 1.8], "optB88-vdW": [0.55, 1.33, -1.9, 0.6, 2.4], "RPBE": [0.53, 1.49, -3.6, -0.8, 1.2], "bonds_at_the_saddle": "O–C 1.99 Å", "log10_prefactor": 12.3}, {"step": "CF2O* → CF2O(g)", "times": "3/2", "rev-vdW-DF2": [1.09, 1.09, 5.7, 7.6, 8.9], "r²SCAN+rVV10": [1.32, 1.32, 3.2, 5.5, 7.2], "optB88-vdW": [1.11, 1.11, 5.5, 7.4, 8.7], "RPBE": [0.43, 0.43, 12.7, 13.1, 13.1], "log10_prefactor": 17.2}, {"step": "C* + O* → CO*", "times": "1/2", "rev-vdW-DF2": [-0.77, 1.3, -0.9, 1.5, 3.2], "r²SCAN+rVV10": [-0.7, 1.4, -1.9, 0.7, 2.5], "optB88-vdW": [-0.83, 1.34, -1.3, 1.1, 2.9], "RPBE": [-1.08, 1.45, -2.5, 0.2, 2.1], "bonds_at_the_saddle": "C–O 1.97 Å", "log10_prefactor": 13.0}, {"step": "CO* → CO(g)", "times": "7/2", "rev-vdW-DF2": [2.45, 2.45, -9.7, -5.3, -2.3], "r²SCAN+rVV10": [2.71, 2.71, -12.5, -7.6, -4.2], "optB88-vdW": [2.4, 2.4, -9.1, -4.8, -1.9], "RPBE": [2.14, 2.14, -6.4, -2.6, 0.1], "log10_prefactor": 16.2}, {"step": "Ir* → Ir(s)", "reaction_energy_eV": {"rev-vdW-DF2": -0.52, "r²SCAN+rVV10": -0.51, "optB88-vdW": -0.49, "RPBE": -0.47}}]}, {"dose": "O2", "sum": "Ir(s) + O2(g) → IrO2*", "steps": [{"step": "O2(g) → O2*", "rev-vdW-DF2": [-2.56, 0.0, 5.2, 5.1, 5.1], "r²SCAN+rVV10": [-2.52, 0.0, 5.2, 5.1, 5.1], "optB88-vdW": [-2.58, 0.0, 5.2, 5.1, 5.1], "RPBE": [-1.97, 0.0, 5.2, 5.1, 5.1]}, {"step": "O2* → 2 O*", "rev-vdW-DF2": [-2.69, 0.01, 13.0, 13.0, 13.0], "r²SCAN+rVV10": [-2.9, 0.04, 12.7, 12.8, 12.8], "optB88-vdW": [-2.71, 0.0, 13.0, 13.1, 13.1], "RPBE": [-2.59, 0.0, 13.0, 13.1, 13.1], "bonds_at_the_saddle": "O–O 1.54 Å", "log10_prefactor": 13.1}, {"step": "Ir(s) + O* → IrO*, as at a kink, with no saddle by assumption", "reaction_energy_eV": {"rev-vdW-DF2": 0.42, "r²SCAN+rVV10": 0.43, "optB88-vdW": 0.41, "RPBE": 0.21}}, {"step": "IrO* + O* → IrO2*", "rev-vdW-DF2": [0.89, 1.26, -0.7, 1.7, 3.3], "r²SCAN+rVV10": [0.86, 1.35, -1.7, 0.8, 2.6], "optB88-vdW": [0.9, 1.25, -0.6, 1.7, 3.3], "RPBE": [1.19, 1.31, -1.2, 1.2, 2.9], "bonds_at_the_saddle": "Ir–O 2.44 Å", "log10_prefactor": 12.7}]}]}, "competing_reactions": {"fastest_steps_of_each_reactant_and_ligand": {"Ir(hfac)(CO)2*": [{"step": "Ir(hfac)(CO)2* → Ir(hfac)(CO)* + CO*", "rev-vdW-DF2": [-0.77, 0.02, 12.7, 12.8, 12.8], "r²SCAN+rVV10": [-0.87, 0.01, 12.8, 12.8, 12.8], "optB88-vdW": [-0.74, 0.01, 12.8, 12.8, 12.8], "RPBE": [-0.8, 0.0, 12.9, 12.9, 12.9], "bonds_at_the_saddle": "Ir–C 2.30 Å", "log10_prefactor": 12.9}, {"step": "Ir(hfac)(CO)2* → Ir(CO)2* + hfac*", "values": "as above"}, {"step": "Ir(hfac)(CO)2* + H* → Ir(CO)2* + Hhfac*", "note": "Its top isn't a converged saddle, but is held where a learned potential's was.", "rev-vdW-DF2": [-0.38, 1.29, -0.1, 2.3, 3.9], "r²SCAN+rVV10": [-0.37, 1.4, -1.4, 1.2, 3.1], "optB88-vdW": [-0.34, 1.28, -0.1, 2.3, 4.0], "RPBE": [-0.63, 1.22, 0.6, 2.9, 4.5], "log10_prefactor": 13.6}, {"step": "Ir(hfac)(CO)2* → Ir(hfac)(CO)2(g)", "rev-vdW-DF2": [4.2, 4.2, -26.5, -18.7, -13.3], "r²SCAN+rVV10": [5.01, 5.01, -35.1, -25.8, -19.3], "optB88-vdW": [4.12, 4.12, -25.7, -18.0, -12.7], "RPBE": [1.64, 1.64, 0.7, 3.8, 5.9], "log10_prefactor": 18.2}], "O2*": [{"step": "O2* → 2 O*", "values": "as above"}, {"step": "O2* → O2(g)", "rev-vdW-DF2": [2.56, 2.56, -10.3, -5.6, -2.4], "r²SCAN+rVV10": [2.52, 2.52, -9.8, -5.3, -2.1], "optB88-vdW": [2.58, 2.58, -10.4, -5.7, -2.5], "RPBE": [1.97, 1.97, -4.0, -0.4, 2.0], "log10_prefactor": 16.9}], "CO*": [{"step": "CO* → CO(g)", "values": "as above"}, {"step": "CO* → C* + O*", "rev-vdW-DF2": [0.77, 2.07, -9.9, -6.1, -3.5], "r²SCAN+rVV10": [0.7, 2.1, -10.2, -6.4, -3.7], "optB88-vdW": [0.83, 2.17, -11.0, -7.0, -4.3], "RPBE": [1.08, 2.54, -14.8, -10.2, -7.0], "bonds_at_the_saddle": "C–O 1.97 Å", "log10_prefactor": 12.1}], "hfac*": [{"step": "hfac* → CHC(CF3)O* + CF3CO*", "values": "as above"}, {"step": "hfac* → CF3C(O)CC(CF3)O* + H*", "rev-vdW-DF2": [-0.26, 0.77, 5.7, 7.0, 7.9], "r²SCAN+rVV10": [-0.3, 0.81, 5.4, 6.7, 7.7], "optB88-vdW": [-0.25, 0.8, 5.5, 6.8, 7.7], "RPBE": [-0.39, 0.68, 6.7, 7.8, 8.6], "bonds_at_the_saddle": "C–H 1.44 Å", "log10_prefactor": 13.8}, {"step": "hfac* + O* → CF3C(O)CC(CF3)O* + OH*", "rev-vdW-DF2": [0.02, 1.72, -3.7, -0.7, 1.4], "r²SCAN+rVV10": [0.01, 1.85, -5.1, -1.9, 0.4], "optB88-vdW": [0.02, 1.72, -3.7, -0.7, 1.4], "RPBE": [-0.12, 1.77, -4.2, -1.1, 1.0], "bonds_at_the_saddle": "C–H 1.32 Å, H–O 1.29 Å", "log10_prefactor": 14.4}]}, "the_precursor_alone": {"about": "One dose and purge of the precursor on the clean face at 400 °C, in rev-vdW-DF2's simulation.", "gases_given_off_less_taken_up_per_nm2": {"CO(g)": 12, "Ir(hfac)(CO)2(g)": -4.1, "CF3CHO(g)": 3.6, "HF(g)": 0.49, "CF2CO(g)": 0.21}, "left_on_each_nm2": {"CF*": 4.2, "CF2*": 4.2, "F*": 0.17}, "one_of_its_routes": "Ir(hfac)(CO)2(g) → Ir(s) + CF3CHO(g) + 3 CO(g) + CF2* + CF*", "steps": [{"step": "Ir(hfac)(CO)2(g) → Ir(hfac)(CO)2*", "values": "as above"}, {"step": "Ir(hfac)(CO)2* → Ir(hfac)(CO)* + CO*", "values": "as above"}, {"step": "Ir(hfac)(CO)* → Ir(CO)* + hfac*", "note": "Its lowest proposed path had no saddle. Any further barrier is the height of a pose on that path over the lowest one.", "rev-vdW-DF2": [-0.36, 0.26, 11.0, 11.6, 12.0], "r²SCAN+rVV10": [-0.33, 0.28, 10.8, 11.4, 11.9], "optB88-vdW": [-0.35, 0.17, 11.9, 12.4, 12.7], "RPBE": [-0.86, 0.0, 13.0, 13.1, 13.1], "log10_prefactor": 13.9}, {"step": "hfac* → CHC(CF3)O* + CF3CO*", "values": "as above"}, {"step": "CHC(CF3)O* → CF3CO* + CH*", "values": "as above"}, {"step": "CF3CO* → CF2CO* + F*", "values": "as above"}, {"step": "CF2CO* → CF2* + CO*", "values": "as above"}, {"step": "Ir(CO)* → Ir* + CO*", "values": "as above"}, {"step": "CO* → CO(g)", "times": "3", "values": "as above"}, {"step": "CH* → C* + H*", "values": "as above"}, {"step": "CF3CO* + H* → CF3CHO*", "values": "as above"}, {"step": "CF3CHO* → CF3CHO(g)", "values": "as above"}, {"step": "C* + F* → CF*", "values": "as above"}, {"step": "Ir* → Ir(s)", "values": "as above"}]}, "by_thermodynamics": {"about": "Each reactant's most favourable overall reaction by itself or with the film, whatever its rate, among the calculated solids and this network's gases, by rev-vdW-DF2's free energy at 300 °C.", "Ir(hfac)(CO)2": {"reaction": "Ir(hfac)(CO)2(g) → Ir(s) + 15/4 C(s) + 5/4 CF4(g) + 2 CO2(g) + HF(g)", "electronic energy, and free energy at 200, 300 and 400 °C with each gas at 1 bar, in eV": {"rev-vdW-DF2": [-3.37, -5.46, -5.87, -6.27], "r²SCAN+rVV10": [-3.36, -5.46, -5.87, -6.27], "optB88-vdW": [-3.18, -5.28, -5.68, -6.08], "RPBE": [-3.02, -5.12, -5.53, -5.93]}, "agreement": "The functionals agree on the sign at 300 °C, where they differ by up to 0.34 eV, or 6% of its mean size."}, "O2": {"reaction": "Ir(s) + O2(g) → IrO2(s)", "electronic energy, and free energy at 200, 300 and 400 °C with each gas at 1 bar, in eV": {"rev-vdW-DF2": [-2.81, -1.81, -1.61, -1.41], "r²SCAN+rVV10": [-2.98, -1.98, -1.78, -1.58], "optB88-vdW": [-3.06, -2.06, -1.87, -1.67], "RPBE": [-1.8, -0.8, -0.61, -0.41]}, "agreement": "The functionals agree on the sign at 300 °C, where they differ by up to 1.26 eV, or 86% of its mean size."}}, "decomposition_in_the_gas": {"method": "Single points in Gaussian bases in our DFT code, on PBE0-D3(BJ) structures, for the single steps that a search with the learned potential OrbMol-v2 found likeliest. Saddles have transition-state theory's rates, and bonds that break without one a ceiling, from rejoining at every collision. The rates are for 10 Pa of the vapour in 100 Pa of N2, and are forward ones alone, so less is lost where the products rejoin. Surfaces, chains and routes of several steps aren't counted, and can be far faster. Against 5 measured rates of silanes' and aluminium alkyls' eliminations at high pressure, the rates were off by a mean factor of 18.1 in ωB97M-V, 19.8 in PBE0-D3(BJ) and 86.0 in r²SCAN-D4. As free-energy barriers, in ωB97M-V, 8 differences between them of over 0.2 eV (0.68 on average) were 29% off, and 100% had the right sign. So ωB97M-V missed our pass mark (tenfold, with differences under 50% off and 85% right in sign). No transition metal's rate was checked, nor the slowing at low pressure. These rates aren't in the simulation.", "Ir(hfac)(CO)2": {"fastest_at_400_°C": "Ir(hfac)(CO)2 → Ir(hfac)(CO) + CO", "log10 of a ceiling on the calculated channels' forward rate per second at 200, 300 and 400 °C": {"ωB97M-V": [-11.9, -6.6, -2.9], "PBE0-D3(BJ)": [-14.6, -9.0, -4.9], "r²SCAN-D4": [-12.3, -7.7, -4.5], "ωB97M(2)": [-13.8, -8.2, -4.3], "CCSD(T)": [-13.0, -7.5, -3.6]}}, "O2": {"fastest_at_400_°C": "O2 → 2 O", "log10 of a ceiling on the calculated channels' forward rate per second at 200, 300 and 400 °C": {"ωB97M-V": [-48.3, -38.7, -32.0], "PBE0-D3(BJ)": [-49.1, -39.4, -32.5], "r²SCAN-D4": [-51.4, -41.2, -34.1], "ωB97M(2)": [-47.9, -38.4, -31.7], "CCSD(T)": [-45.8, -36.6, -30.2]}}}}, "simulated_growth": {"about": "Simulated every 25 °C. Growth is the metal's atoms a nm² in the last cycle, and counts from 0.15. It's unlimited, as in chemical vapour deposition, if it's over 30 or if a dose of the precursor by itself still deposits over a quarter as much after 200 to 1,900 s of it, on the shared steps, which lack any traps or routes that this cycle's add. That deposit may then still be changing, by tenfold or more. What one reactant deposits otherwise is named at about that share, and etching is a net loss of the metal. Such rates assume an endless supply of gas. Self-limited growth needn't be saturated, since the cycle may clear the residues that stop a reactant by itself. A window is where growth is self-limited, the metal's share of the deposit is within 9 at.% of the film's, the precursor doesn't go on depositing with its residues, and no foreign solid is named. One is named only if it's favoured at the end of every dose (in unlimited growth, of the precursor's), among the elements and the incomplete set of compounds, nearly all binary, that were calculated. The face also has to hold over one atom a nm² of each of its foreign elements, even if only in whole ligands, so a solid may be favoured within a window too. Of several, the one that gains most for each of its atoms is named, though another may be more stable. Where the cycles swing, and no solid passes that test in all of them, one that passes it in over half of them is named. All four functionals put every checked deposition from a halide, a carbonyl or RuO4 too far uphill, by about half of its enthalpy's mean size, so a lack of growth, or etching, may be false even where they agree.", "doubt": "In the model all sites are alike, and each fragment and top has the best place that was found, so on this face every site can act as the step's edge, and the terraces have no paths of their own. As the precursor lands, a ligand already lets go of much of its hold on the metal, so its binding includes that, and its first barriers aren't those of the whole molecule. Whether a search finds such a form is partly chance, and can make similar precursors' binding differ by over 2 eV. The precursor's carbon has no sink in the model's main runs, so any that stays shuts the face, and limits the growth by assumption. A lack of deposition by the precursor alone, or a window's upper end, is therefore no sign that it's stable. In the other limit, if its carbon can also become graphite with no barrier, which may be too easy, the precursor alone still stops up to 650 °C in rev-vdW-DF2. Other residues, or fragments that don't reach bare C, can still shut the face, so that is no sign of stability either. IrO2 or IrO3 leaves as fast as its vapour pressure in the model allows at 325 to 650 °C in rev-vdW-DF2; 500 to 650 °C in r²SCAN+rVV10; 325 to 650 °C in optB88-vdW. That rate is an upper bound, and the pressure can be several powers of ten off, so any etching, onset or end of growth there is unsure. At 350 °C in optB88-vdW the cycles don't settle, but swing, and their mean is given. Such swings need the model's uniform layer, and may not be real. Up to 400 °C the film is etched as IrO3 in only some functionals (100 to 400 °C in RPBE), so that may be their error. At 100 °C that gas's vapour pressure is about 1e-16 Pa in rev-vdW-DF2, 1e-25 Pa in r²SCAN+rVV10, 1e-17 Pa in optB88-vdW and 1e3 Pa in RPBE. In rev-vdW-DF2 at 125 to 475 °C the cycles leave over 1.5 units of adsorbed oxide on each nm². It's crowded by its footprint, a rough rule on which the growth can depend strongly. Whether rev-vdW-DF2 has a window rests on which adsorbates are assumed to crowd each other.", "rev-vdW-DF2": {"outcomes": {"50 to 75 °C": "no growth of Ir, with solid C favoured", "100 to 325 °C": "no growth of Ir, with solid IrO2 favoured", "350 to 400 °C": "self-limited growth", "425 to 650 °C": "etching"}, "°C": [100, 150, 200, 250, 300, 350, 400], "Ir in a cycle": [-0.012, 0, 0, 0, -0.023, 2.4, 0.16], "Ir from the precursor alone, with no sink for its carbon": [0, 0, 0, 0, 0, 0, 0], "Ir from the precursor alone, if its residues can form solids, and its carbon graphite, with no barrier": [0, 0, 0, 0, 0, 0, 0], "still_changing_in_the_last_cycle": "100 °C", "C left in broken ligands by its first dose": [8.4, 11, 11, 11, 12, 10, 8.4], "at_325_°C_where_the_cycles_give_no_growth": {"left_on_each_nm2": {"CF3C(O)O*": 5.5, "IrO2*": 2.1, "IrO3*": 1.7, "O*": 1.1}}}, "r²SCAN+rVV10": {"outcomes": {"50 to 100 °C": "no growth of Ir, with solid C favoured", "125 to 375 °C": "no growth of Ir, with solid IrO2 favoured", "400 to 600 °C": "self-limited growth", "625 to 650 °C": "etching"}, "°C": [100, 150, 200, 250, 300, 350, 400], "Ir in a cycle": [0, 0.015, 0, 0, 0, 0, 4.5], "Ir from the precursor alone, with no sink for its carbon": [0, 0, 0.023, 0, 0, 0, 0], "Ir from the precursor alone, if its residues can form solids, and its carbon graphite, with no barrier": [0, 0, 0.015, 0, 0, 0, 0], "still_changing_in_the_last_cycle": "125 °C", "C left in broken ligands by its first dose": [8.4, 8.8, 12, 11, 12, 12, 10], "at_375_°C_where_the_cycles_give_no_growth": {"left_on_each_nm2": {"CF3C(O)O*": 5.5, "IrO2*": 3.0, "O*": 1.4, "IrO3*": 0.81}, "most_limiting_step": "CF3C(O)O* → CF3* + CO2*, in the dose and purge of O2. Its barrier on the bare face is 2.19 eV. Made ten times faster both ways, it raises the growth a few cycles later from 7.6e-05 to 0.0012, the most of 27 tried that pile up no residue. Over the last 20 of 200 more cycles the mean growth is 0.0014 with that haste, and 7.7e-05 without."}}, "optB88-vdW": {"outcomes": {"50 to 75 °C": "no growth of Ir, with solid C favoured", "100 to 300 °C": "no growth of Ir, with solid IrO2 favoured", "325 to 400 °C": "self-limited growth", "425 to 650 °C": "etching"}, "°C": [100, 150, 200, 250, 300, 350, 400], "Ir in a cycle": [-0.017, 0, 0, 0, -0.0077, 4.1, 4.9], "Ir from the precursor alone, with no sink for its carbon": [0, 0, 0, 0, 0, 0, 0], "Ir from the precursor alone, if its residues can form solids, and its carbon graphite, with no barrier": [0, 0, 0, 0, 0, 0, 0], "where_the_layer_swings_from_cycle_to_cycle_so_that_the_last_ones'_mean_is_given": "350 °C", "C left in broken ligands by its first dose": [8.4, 12, 11, 10, 10, 8.2, 8.3], "at_300_°C_where_the_cycles_give_no_growth": {"left_on_each_nm2": {"CF3C(O)O*": 5.5, "IrO3*": 2.6, "IrO2*": 1.2, "O*": 1.1}}}, "RPBE": {"outcomes": {"50 to 75 °C": "no growth of Ir, with solid C favoured", "100 to 225 °C": "etching, with solid C favoured", "250 to 650 °C": "etching"}, "°C": [100, 150, 200, 250, 300, 350, 400], "Ir in a cycle": [-0.43, -1.9, -7.9, -440, -4600, -12000, -23000], "Ir from the precursor alone, with no sink for its carbon": [0, 0.023, 0, 0, 0, 0, 0], "Ir from the precursor alone, if its residues can form solids, and its carbon graphite, with no barrier": [0, 0.011, 0, 0, 0, 0, 0], "C left in broken ligands by its first dose": [7.0, 11, 8.8, 10, 8.4, 6.4, 6.4], "at_75_°C_where_the_cycles_give_no_growth": {"left_on_each_nm2": {"O2*": 9.0, "CHC(CF3)O*": 2.2, "CF3CO*": 2.0, "CF3C(O)CC(CF3)O*": 0.15}}}, "rev-vdW-DF2, if every adsorbate crowds every other": {"50 to 75 °C": "no growth of Ir", "100 to 125 °C": "no growth of Ir, with solid IrO2 favoured", "150 to 225 °C": "no growth of Ir, with solid C favoured", "250 to 325 °C": "no growth of Ir, with solid IrO2 favoured", "350 to 650 °C": "etching"}}, "one_simulated_cycle": {"about": "Cycle 7 of rev-vdW-DF2's simulation at 375 °C, on each nm². Only the largest amounts are given.", "doses": [{"dose": "Ir(hfac)(CO)2", "gases_given_off_less_taken_up": {"CO(g)": 20, "CF2O(g)": 7.4, "Ir(hfac)(CO)2(g)": -6.0, "HF(g)": 3.6, "CF3CHO(g)": 2.4, "CO2(g)": 1.7, "CF4(g)": 1.0}, "left_after_its_purge": {"CF*": 4.1, "CF2*": 2.9, "F*": 1.7, "CF3*": 0.08}}, {"dose": "O2", "gases_given_off_less_taken_up": {"O2(g)": -13, "CO2(g)": 3.9, "CF2O(g)": 3.2, "IrO3(g)": 1.8}, "left_after_its_purge": {"F*": 5.5, "IrO2*": 2.9, "O*": 0.92, "IrO3*": 0.66, "IrO*": 0.54}}]}, "simulated_window_up_to_400_°C": {"rev-vdW-DF2": "350 to 400 °C", "r²SCAN+rVV10": "400 °C", "optB88-vdW": "325 to 400 °C", "RPBE": "none", "agreement": "The functionals disagree on whether there is one.", "rev-vdW-DF2, if every adsorbate crowds every other": "none", "what the precursor's own deposition leaves of each window if its carbon can also become graphite with no barrier": {"rev-vdW-DF2": "350 to 400 °C", "r²SCAN+rVV10": "400 °C", "optB88-vdW": "325 to 400 °C"}, "caveat": "Within rev-vdW-DF2's window, a long dose of the precursor by itself favours solid C. It might go on decomposing on that solid, which the model can't show, so a real window may end far lower.", "solids_within_a_cycle": "At 375 °C rev-vdW-DF2 favours solid C after Ir(hfac)(CO)2, by 0.20 eV an atom; and IrO2 after O2, by 0.36 eV an atom. The model keeps such atoms on top, for another dose to remove, so a real film may be less pure, or that solid."}}